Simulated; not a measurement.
{"formula": "KScO2", "space_group": "R-3m", "property": "point defect", "of": {"defect": "Ba on K's site"}, "method": {"name": "HSE06 supercell at one k-point, with the atoms held where r²SCAN left them after a search in PBEsol, and corrected for its size", "program": "VASP 6.6.1, with our DFT code for the band gap and the permittivities, and pydefect 0.10.1 for the correction"}, "notes": ["Charges from +1 to −3 were calculated, in a supercell of 64 atoms whose images lie 9.6 Å apart. There, at one mean-value k-point, away from Γ, VASP relaxed 18 defect structures with PBEsol, and then, with r²SCAN, the best at each charge that the defect held. A relaxation stops, often at its first step in the second functional, once it is predicted to gain under 4 meV more in the first or 8 meV in the second, and that gain is counted. One that runs out of steps may have up to 50 meV left. The size correction (after Kumagai and Oba) uses a static permittivity of 8.4 to 19.0 by axis.", "Each charge's spin was chosen at a k-point that splits degenerate levels, and in PBEsol unless another came close there, so a higher one may be the true one. Only the nearest neighbours are listed, so longer bonds may be left out.", "The remaining notes are on the crystal's structure and ground state.", "The gap in r²SCAN is typically 20 to 30% too narrow, by our tests."], "caution": "Some of these results are doubtful; see the notes after them.", "values": {"host_band_gap_eV": 5.36, "stable_charges": [1, 0], "further_charges_may_be_stable": true, "transition_levels": [{"charges": "+1/0", "above_valence_band_eV": null, "below_conduction_band_eV": null}]}, "structure": {"cell": {"a": 3.213, "c": 18.314}, "sites": [["K", "3a", 0, 0, 0], ["Sc", "3b", 0, 0, 0.5], ["O", "6c", 0, 0, 0.226]], "relaxed_in": "r²SCAN", "starting_structure": "a calculated one from the Materials Project"}, "ground_state": {"method": "r²SCAN", "program": "our DFT code", "energy_above_hull_meV_per_atom": 0, "magnetic_order": "none"}, "notes_on_the_results": {"notes": ["VASP then ran HSE06 on three of the defect's structures and on the perfect cell, with the atoms held. Those are the states that were stable in r²SCAN or might become so, and the hybrid hasn't tested any other charge. The valence-band top is the perfect cell's highest level, moved by r²SCAN's step from its k-point to the true top, and the gap of 5.4 eV is HSE06's by our DFT code.", "A carrier that is widely spread in r²SCAN isn't shown to be localised in the hybrid. In so small a cell its exchange with itself and the size correction then make its level too deep, so that isn't settled.", "A charge of −1 isn't counted, since its last carriers may belong to the host, and stay near the defect only in so small a cell. But it may be a real state of the defect.", "As the Fermi level rises through the gap, the defect's charge seems to go from +1 to 0, then −1. (+1/0) isn't settled, and came out 5.03 eV above the valence-band top and 0.33 eV below the conduction-band bottom. (0/−1) isn't settled, and came out 5.33 eV above the valence-band top and 0.03 eV below the conduction-band bottom.", "Counting from the valence-band top, the study from r²SCAN's energies, in the same gap, has (+1/0) not settled.", "At a charge of +1, it has 6 O at 2.66 Å and 6 K at 3.32 Å, where K had 6 O at 2.70 Å and 6 K at 3.21 Å. At a charge of 0, with one unpaired electron, it has 6 O at 2.69 Å and 6 K at 3.26 to 3.31 Å, where K had 6 O at 2.70 Å and 6 K at 3.21 Å. At a charge of −1, with two unpaired electrons, it has 6 O at 2.71 Å and 6 K at 3.26 Å, where K had 6 O at 2.70 Å and 6 K at 3.21 Å.", "At a charge of 0 the structure wasn't relaxed in the hybrid, and may spread the electron too far in so polar a crystal, so its level may be deeper.", "At a charge of −1 the extra electrons spread widely from each of the search's usual starting structures that settled in PBEsol, whose conduction band lies too low. So four distorted starting structures were relaxed again at a k-point where that band lies 0.40 eV higher. None gave a settled structure with those electrons localised in the gap. A DX centre isn't ruled out.", "HSE06 often makes so wide a gap too narrow, by a few tenths of an eV or, in the widest, by over 2 eV, so levels may lie further from one edge or both than is given, and one just inside the true gap may be missed."], "on_the_method": {"known_error": "Twenty donors' levels were 0.13 eV from measured ones on average, but the eight deeper than 0.1 eV were 0.3 off and the worst 1.2."}}, "run_times": {"this_property": ["Our DFT code, r²SCAN single point (4 atoms, 196 k-points): 2 s on 4 vCPUs (AMD EPYC).", "Our DFT code, HSE06 single point with band energies (4 atoms, 100 k-points, bands at 4 k-points): 77 s on 16 vCPUs (Intel Xeon).", "Our DFT code, r²SCAN single point with band energies (4 atoms, 432 k-points, bands at 4 k-points): 4 s on 4 vCPUs (AMD EPYC).", "Our DFT code, r²SCAN DFPT Γ-point phonons, permittivity and Born charges with their ground state (4 atoms, 196 k-points, further k-points of its own for the field's response): 13 s on 4 vCPUs (AMD EPYC).", "pydefect, finite-size charge corrections, 29 runs: 2 to 3 s each on 4 vCPUs (AMD EPYC), summing to 65 s.", "Its runs, timed or not, include those on the perfect crystal, and the semilocal search for the defect's structures."]}}